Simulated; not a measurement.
{"formula": "Na2CuF4", "space_group": "P2_1/c", "property": "magnetic ground state among collinear orders", "method": {"name": "r²SCAN+U (U = 3 eV on Cu)", "program": "dft", "known_error": "It can choose the wrong order, or give one to a crystal that really has none, and on three antiferromagnets of divalent Cu in our tests, r²SCAN with a U made the strongest coupling 1.3 to 1.9 times the measured one. Its competing phases and elements may have used one too. Put on one zero, their energies agreed within 0.13 meV per atom in nine of ten, but about one magnetic run in fifty ended in another state."}, "notes": ["The moments are spins alone, and a site's is that within a sphere whose radius is about 0.4 of its atom's shortest bond.", "A label such as F1 counts that element's sites, in the structure's order.", "In our tests on five chlorides and bromides, the gap in r²SCAN with a U was up to 1.5 eV too narrow. We have tested no fluoride, whose gap may be several eV too narrow."], "caution": "Some of these results are doubtful; see the notes after them.", "values": {"magnetic_order": "ferromagnetic", "kind_of_order_is_decided_in_this_method": false, "net_moment_μB_per_formula_unit": 1.0, "magnetisation_T": 0.14, "site_moments_μB": {"Cu": 0.8, "F1": 0.05, "F2": 0.05}, "list_of_orders": [{"order": "spins opposed in none of the Cu–Cu pairs at 3.25 Å, all at 5.39 Å and none at 5.59 Å", "energy_meV_per_magnetic_atom": -0.1}, {"order": "spins opposed in none of the Cu–Cu pairs at 3.25 Å, half at 5.39 Å and none at 5.59 Å", "energy_meV_per_magnetic_atom": 0.0}, {"order": "spins opposed in none of the Cu–Cu pairs at 3.25 Å, half at 5.39 Å and all at 5.59 Å", "energy_meV_per_magnetic_atom": 0.0}, {"order": "parallel spins", "energy_meV_per_magnetic_atom": 0}, {"order": "spins opposed in all of the Cu–Cu pairs at 3.25 Å, none at 5.39 Å and none at 5.59 Å", "energy_meV_per_magnetic_atom": 0.1}]}, "structure": {"cell": {"a": 3.251, "b": 9.226, "c": 5.587, "beta": 92.1}, "sites": [["Na", "4e", 0.4874, 0.1823, 0.5812], ["Cu", "2a", 0, 0, 0], ["F", "4e", 0.0082, 0.6916, 0.6262], ["F", "4e", 0.4325, 0.0498, 0.2345]], "relaxed_in": "r²SCAN+U (U = 3 eV on Cu)", "starting_structure": "a measured one from the Crystallography Open Database"}, "ground_state": {"method": "r²SCAN+U", "program": "dft", "energy_above_hull_meV_per_atom": 0}, "notes_on_the_results": {"notes": ["By their coarse meshes of k-points, the list's energies can be several meV off.", "The lowest orders that were compared lie within 1 meV per magnetic atom of each other, so in this method the crystal would order only below about 10 K, if at all, unless other pairs of spins couple more strongly.", "Learned potentials relaxed some other structures of this formula and put them higher, and DFT didn't calculate them, so one may still be lower.", "The magnetic order is undecided, since the lowest states are too close to rank with confidence. One of them has opposed spins and no net moment, and the values are for another.", "No state is clearly lower than this one, of those found from ten collinear starts. The list's distances and energies, per Cu, are from rougher runs with fewer k-points, on the structure relaxed from parallel spins. With the full k-points, and relaxed only where that promised a gain, the best other state lies 0.1 meV per Cu lower. That is so slight that parallel spins are shown by convention. The gap depends on the order: in r²SCAN+U and on the same k-points, another state, with opposed spins and no net moment, has a gap that is 0.12 eV wider. In the rougher runs, an opposed order at +0.1 meV per Cu has a gap in r²SCAN+U that is 0.20 eV wider than parallel spins'. The list leaves out further states, from +0.3 up.", "The electrons with a U may settle in several states, and this is the lowest that a search found in this cell."]}}